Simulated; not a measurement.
{"formula": "C4H8Cl2CuN2O4", "space_group": "C2/c", "property": "refractive index and optical absorption", "method": {"name": "r²SCAN+rVV10 by independent particles, moved to HSE06's gap, without excitons, local fields, phonons or spin–orbit coupling", "program": "dft", "known_error": "We have no test on magnets, and in our tests on 54 other crystals with direct gaps over 1.2 eV, it missed the refractive index measured below the gap by 3% on average."}, "notes": ["The onsets share the error of HSE06's gap. In our tests on nine magnetic oxides of copper, HSE06's gap was always wider than the measured one, by 1.4 eV on average.", "The remaining notes are on the crystal's structure and ground state.", "Without a U, the gap in r²SCAN+rVV10 of a compound with moments on an open d shell can be several times too narrow.", "r²SCAN+rVV10 can choose the wrong magnetic order, or give one to a crystal that really has none."], "caution": "Some of these results are doubtful; see the notes after them.", "structure": {"cell": {"a": 16.92, "b": 5.515, "c": 10.303, "beta": 115.44}, "sites": [["N", "8f", 0.0873, 0.0371, 0.5411], ["H", "8f", 0.0527, 0.3419, 0.409], ["H", "8f", 0.1092, 0.275, 0.1656], ["H", "8f", 0.2053, 0.3689, 0.6022], ["H", "8f", 0.2304, 0.0328, 0.766], ["Cu", "4c", 0.25, 0.25, 0], ["C", "8f", 0.0277, 0.191, 0.448], ["C", "8f", 0.0597, 0.1539, 0.0928], ["O", "8f", 0.1708, 0.0718, 0.5813], ["O", "8f", 0.2282, 0.4656, 0.1316], ["Cl", "8f", 0.1193, 0.3549, 0.823]], "relaxed_in": "r²SCAN+rVV10", "starting_structure": "a measured one from the Crystallography Open Database"}, "values": {"refractive_index_at_long_wavelengths": 1.8, "electronic_permittivity": 3.25, "refractive_index_at_589_nm": 1.87, "refractive_index_at_589_nm_by_polarisation": {"along c": 1.66, "along b": 1.71, "perpendicular to the bc plane": 2.17}, "birefringence_at_long_wavelengths": 0.425, "birefringence_at_589_nm": 0.51, "abbe_number": 15, "onset_of_direct_absorption_at_1_per_μm_eV": 3.34, "onset_above_band_gap_eV": 0.16, "onset_of_direct_absorption_at_10_per_μm_eV": 3.4, "direct_absorption_at_589_nm_per_μm": 0, "efficiency_of_an_ideal_solar_cell_0.5_μm_thick_by_direct_absorption_percent": 1.6}, "ground_state": {"method": "r²SCAN+rVV10", "program": "dft", "energy_above_hull_meV_per_atom": 338, "magnetic_order": "antiferromagnetic"}, "notes_on_the_results": {"notes": ["Every transition is moved up by 1.68 eV, which makes the least direct gap 3.29 eV, as in HSE06. The band gap in HSE06 is 3.18 eV, and without phonons nothing is absorbed between the two.", "The transition across r²SCAN+rVV10's least direct gap is forbidden or nearly so: its Kane energy 2|p|²/m is under 0.01 eV. The first transition at that point whose mean Kane energy is 1 eV or more lies 1.64 eV higher.", "The polarisations' onsets lie close together: their spread, from where one reaches 1 per μm to where all do, is 0.04 eV.", "Up to 10 eV, the mean ε₂, smoothed by 0.1 eV, has 5 peaks, of which the lowest in energy and the most prominent are 0.61 at 3.4 eV, 3.6 at 5.1 eV, 2.1 at 6.3 eV and 2.4 at 7.5 eV.", "Sunlight (AM1.5G) offers 1.1 mA/cm² above the band gap of 3.18 eV, of which a film 500 nm thick on a mirror, with no reflection at its front, absorbs 0.6 by direct transitions. With only the radiative loss of a perfect absorber with that gap, a film's efficiency would be 1.6%. That is as uncertain as the absorption near the edge.", "The shift exceeds the gap that it corrects, so the strength of the absorption near the edge is uncertain. Where that absorption is strong, the index is uncertain too, even at long wavelengths. In a magnet one shift for all transitions is crude, and those within an ion's own shell, which colour many such crystals, are missing. Local fields, which are strong in a molecule or a molecular ion, would lower the index most along its bonds, and can halve the birefringence, though they hardly changed a carbonate's."]}, "run_times": {"this_property": ["HSE06 single point with band energies (84 atoms, 8 k-points, bands at 4 k-points, spin-polarised): 2.6 min on 32 vCPUs (Intel Xeon).", "r²SCAN+rVV10 single point with independent-particle optics (84 atoms, 60 k-points, 30-point k-mesh for the optics, 389 bands, k·p interpolation between the k-points, spin-polarised): 5.1 min on 16 vCPUs (Intel Xeon).", "r²SCAN+rVV10 single point with independent-particle optics (84 atoms, 60 k-points, 1 k-point for the optics, 109 empty bands, spin-polarised): 4.0 min on 16 vCPUs (Intel Xeon).", "Together these used 3.8 vCPU-hours."]}}